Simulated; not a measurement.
{"formula": "Rb2MoO2F4", "space_group": "Cmc2_1", "property": "orbital make-up of the electronic states", "method": {"name": "r²SCAN, with Löwdin's projections of the states", "program": "our DFT code", "known_error": "In our tests on 61 crystals, our DFT code and VASP agreed within 0.05 eV on a centre and 1 point on a share nine times in ten, but another choice of orbitals often changes a share by 10 to 60% of itself, and typically moves a centre by 0.1 eV, or by 0.3 for an early metal's d and 0.7 for a metal's p."}, "notes": ["Our DFT code projects the states on free atoms' orbitals, made orthogonal by Löwdin's method, and our own script averages over energy, so counts and shares are approximate.", "A shell's centre is the mean energy of the middle 80% of its filled states, over all its element's atoms, and its marks are the means around their 10% and 90% points. Its count includes its share of the bonds, so a formally empty shell has one too.", "What a shell has below the lowest energy that is counted, as in the 2s bands of N, O and F, is left out, so its count can be short.", "Energies are from the valence-band top, and states are counted down to −12 eV, or −17 for Rb 4p. A shell may have gaps between its marks, so its centre is a mean and needn't be a level. Weight in a distant band can pull a mark far out, and the centre too.", "The shares of the highest filled and the lowest empty state are means over any states that are degenerate with them. Those within 0.3 eV can differ, since a flatter band nearby can outweigh that state.", "The rest of the states lies in shells that aren't named, such as most elements' outer s, or in no orbital, as between the atoms. Most metals' empty p shells aren't projected on, so their neighbours' counts and shares take in part of that weight.", "These states are calculated without spin–orbit coupling, which would split Rb 4p.", "The remaining notes are on the crystal's structure and ground state.", "In a wide-gap oxide of Ti, V, Nb, Ta, Mo or W, the gap in r²SCAN is typically 0 to 15% below the measured edge of absorption, by our tests."], "structure": {"cell": {"a": 5.978, "b": 14.144, "c": 7.096}, "sites": [["Rb", "4a", 0, 0.0472, 0], ["Rb", "4a", 0, 0.2743, 0.4922], ["Mo", "4a", 0, 0.3839, 0.9791], ["O", "8b", 0.2243, 0.3801, 0.8273], ["F", "4a", 0, 0.2478, 0.024], ["F", "4a", 0, 0.4832, 0.5207], ["F", "8b", 0.2218, 0.3809, 0.1999]], "relaxed_in": "r²SCAN", "starting_structure": "a calculated one from the Materials Project"}, "values": {"filled_shells": {"Rb 4p": {"electrons_per_atom": 6.0, "centre_eV": -7.59, "lower_mark_eV": -7.9, "upper_mark_eV": -7.2}, "Mo 4d": {"electrons_per_atom": 3.2, "centre_eV": -3.74, "lower_mark_eV": -4.6, "upper_mark_eV": -1.8}, "O 2p": {"electrons_per_atom": 4.6, "centre_eV": -1.53, "lower_mark_eV": -3.8, "upper_mark_eV": -0.1}, "F 2p": {"electrons_per_atom": 5.6, "centre_eV": -2.22, "lower_mark_eV": -4.2, "upper_mark_eV": -1.0}}, "shares_within_0.3_eV_of_the_valence_band_top_percent": {"O 2p": 81, "F 2p": 18, "the rest": 1}, "shares_within_0.3_eV_of_the_conduction_band_bottom_percent": {"Mo 4d": 60, "O 2p": 23, "F 2p": 12, "the rest": 5}, "shares_of_the_highest_filled_state_percent": {"O 2p": 80, "F 2p": 18, "the rest": 1}, "shares_of_the_lowest_empty_state_percent": {"Mo 4d": 62, "O 2p": 19, "F 2p": 13, "the rest": 6}}, "ground_state": {"method": "r²SCAN", "program": "our DFT code", "energy_above_hull_meV_per_atom": 0, "magnetic_order": "none"}, "notes_on_the_results": {"notes": ["The highest energy at which Rb 4p holds most of the states is −7.37 eV, and the next band begins 2.50 eV above that."]}, "run_times": {"this_property": ["Our DFT code, r²SCAN single point with density of states (18 atoms, 100 k-points, 800-point k-mesh for the density of states): 78 s on 16 vCPUs (Intel Xeon)."]}}